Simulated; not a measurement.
{"formula": "MgHf(SO4)3", "space_group": "R3c", "property": "refractive index and optical absorption", "method": {"name": "r²SCAN by independent particles, moved to HSE06's gap, without excitons, local fields, phonons or spin–orbit coupling", "program": "dft", "known_error": "In our tests on 54 crystals with direct gaps over 1.2 eV, it missed the refractive index measured below the gap by 3% on average, while Abbe numbers were about a quarter too high, and absorption near the edge was often only half the measured."}, "notes": ["The onsets share the error of HSE06's gap. In our tests on 19 crystals other than halides to which it gave over 6 eV, HSE06 missed the measured gap, mostly an edge of absorption, by 0.65 eV on average, and was usually too narrow.", "The remaining notes are on the crystal's structure and ground state.", "The gap in r²SCAN is typically 20 to 30% too narrow, by our tests."], "caution": "Some of these results are doubtful; see the notes after them.", "values": {"refractive_index_at_long_wavelengths": 1.58, "electronic_permittivity": 2.49, "refractive_index_at_589_nm": 1.59, "birefringence_at_long_wavelengths": 0.003, "birefringence_at_589_nm": 0.004, "abbe_number": 61, "onset_of_direct_absorption_at_1_per_μm_eV": 6.83, "onset_above_band_gap_eV": 0.1, "onset_of_direct_absorption_at_10_per_μm_eV": 7.06, "direct_absorption_at_589_nm_per_μm": 0, "efficiency_of_an_ideal_solar_cell_0.5_μm_thick_by_direct_absorption_percent": 0.0}, "structure": {"cell": {"a": 8.717, "c": 22.46}, "sites": [["Mg", "6a", 0, 0, -0.0011], ["Hf", "6a", 0, 0, 0.2108], ["S", "18b", 0.0083, 0.2911, 0.1027], ["O", "18b", 0.0287, 0.206, 0.7625], ["O", "18b", 0.031, 0.2067, 0.0508], ["O", "18b", 0.1567, 0.4627, 0.8233], ["O", "18b", 0.1581, 0.4649, 0.1128]], "relaxed_in": "r²SCAN", "starting_structure": "a calculated one from the Materials Project"}, "ground_state": {"method": "r²SCAN", "program": "dft", "energy_above_hull_meV_per_atom": 0, "magnetic_order": "none"}, "notes_on_the_results": {"notes": ["Every transition is moved up by 1.26 eV, which makes the least direct gap 6.74 eV, as in HSE06. That is also its band gap, to within 0.02 eV.", "The transition across r²SCAN's least direct gap, at Γ, is forbidden or nearly so: its Kane energy 2|p|²/m is under 0.01 eV. The first transition at that point whose mean Kane energy is 1 eV or more lies 0.55 eV higher.", "Up to 14 eV, the mean ε₂, smoothed, has peaks of 3.0 at 7.6 eV, 1.3 at 9.4 eV and 3.4 at 11.4 eV.", "Spin–orbit coupling, which is left out, narrows the least direct gap by 0.06 eV, and may move the onsets by as much."]}, "run_times": {"this_property": ["HSE06 single point with band energies (34 atoms, 16 k-points, bands at 2 k-points): 54 s on 16 vCPUs (AMD EPYC).", "r²SCAN single point with independent-particle optics, 2 runs (34 atoms, 50 k-points): 59 s (1 k-point for the optics, 75 empty bands) and 20 min (114 empty bands) on 4 vCPUs (AMD EPYC).", "Together these used 97 vCPU-minutes."]}}